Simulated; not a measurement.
{"formula": "CsLiInBr3", "space_group": "P2_1/m", "property": "refractive index and optical absorption", "method": {"name": "r²SCAN+rVV10 by independent particles, moved to HSE06's gap, without excitons, local fields, phonons or spin–orbit coupling", "program": "dft", "known_error": "In our tests on 54 crystals with direct gaps over 1.2 eV, it missed the refractive index measured below the gap by 3% on average, while Abbe numbers were about a quarter too high, and absorption near the edge was often only half the measured."}, "notes": ["The onsets share the error of HSE06's gap. In our tests on 31 oxides and halides of Zn, Cd, Ga, In, Ge, Sn or Sb, HSE06's gap was nearly always narrower than the measured one, by 0.55 eV on average.", "Coordinates of k are in the reciprocal axes of the conventional cell.", "The remaining notes are on the crystal's structure and ground state.", "The gap of a halide in r²SCAN+rVV10 is typically 25 to 35% too narrow, by our tests."], "structure": {"cell": {"a": 10.134, "b": 4.439, "c": 10.238, "beta": 96.77}, "sites": [["Cs", "2e", 0.1937, 0.25, 0.1484], ["Li", "2e", 0.5931, 0.25, 0.0961], ["In", "2e", 0.1814, 0.25, 0.6222], ["Br", "2e", 0.5156, 0.25, 0.8475], ["Br", "2e", 0.8389, 0.25, 0.1349], ["Br", "2e", 0.8898, 0.25, 0.6054]], "relaxed_in": "r²SCAN+rVV10", "starting_structure": "a calculated one from the Alexandria database"}, "values": {"refractive_index_at_long_wavelengths": 1.81, "electronic_permittivity": 3.27, "refractive_index_at_589_nm": 1.87, "refractive_index_at_589_nm_by_polarisation": {"at 13° from a": 1.84, "along b": 1.88, "at 20° from c": 1.89}, "birefringence_at_long_wavelengths": 0.036, "birefringence_at_589_nm": 0.045, "abbe_number": 18, "onset_of_direct_absorption_at_1_per_μm_eV": 4.04, "onset_above_band_gap_eV": 0.37, "onset_of_direct_absorption_at_10_per_μm_eV": 4.2, "direct_absorption_at_589_nm_per_μm": 0, "efficiency_of_an_ideal_solar_cell_0.5_μm_thick_by_direct_absorption_percent": 0.1}, "ground_state": {"method": "r²SCAN+rVV10", "program": "dft", "energy_above_hull_meV_per_atom": 69, "magnetic_order": "none"}, "notes_on_the_results": {"notes": ["Every transition is moved up by 0.47 eV, which makes the least direct gap 3.70 eV, as in HSE06. The band gap in HSE06 is 3.67 eV, and without phonons nothing is absorbed between the two.", "The transition across r²SCAN+rVV10's least direct gap, at the zone-boundary point k = (0.5, 0, −0.5), is forbidden or nearly so: its Kane energy 2|p|²/m is under 0.01 eV. The first transition at that point whose mean Kane energy is 1 eV or more lies 0.43 eV higher.", "Direct absorption that is under 1 per μm, but can still matter in a thick piece, begins at the least direct gap of 3.70 eV.", "Some polarisation reaches 1 per μm at 3.96 eV, and at 4.27 eV all of them do, a spread of 0.31 eV. The first polarisation lies along b and the last at 32° from a, 90° apart.", "Up to 11 eV, the mean ε₂, smoothed by 0.1 eV, has 5 peaks, of which the lowest in energy and the most prominent are 2.1 at 4.4 eV, 3.5 at 5.4 eV, 4.5 at 5.8 eV and 3.4 at 6.8 eV."]}, "run_times": {"this_property": ["HSE06 single point with band energies (12 atoms, 12 k-points, bands at 6 k-points): 30 s on 16 vCPUs (Intel Xeon).", "r²SCAN+rVV10 single point with independent-particle optics (12 atoms, 48 k-points, 123 bands, k·p interpolation between the k-points): 82 s on 4 vCPUs (Intel Xeon).", "r²SCAN+rVV10 single point with independent-particle optics (12 atoms, 48 k-points, 1 k-point for the optics, 31 empty bands): 43 s on 4 vCPUs (Intel Xeon).", "Together these used 16 vCPU-minutes."]}}